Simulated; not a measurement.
{"formula": "Ba5Mg4Zn4", "space_group": "I4/m", "property": "Bader charges", "method": {"name": "r²SCAN, with Bader's analysis of the density", "program": "our DFT code", "known_error": "In our tests on over 100 crystals, our DFT code's and VASP's mean charges of an element differed by 0.01 e in the median, and by about 0.3 e at most, in perchlorates, where our DFT code's match a calculation with all the electrons."}, "notes": ["Sites are numbered by element in the order of the structure's list, and are given only where an element's atoms differ by 0.05 e or more.", "A Bader charge is not an oxidation state: in a salt it's usually smaller, and in an alloy it also counts how the atoms share the space.", "Our own script averages the atoms' charges, and gives any maximum of the density on a bond between two like atoms of a non-metal or metalloid to those atoms.", "Electrons between the atoms, as in an electride, count as an atom's unless the density has a maximum there."], "structure": {"cell": {"a": 13.129, "c": 4.903}, "sites": [["Ba", "2a", 0, 0, 0], ["Ba", "8h", 0.2898, 0.3666, 0], ["Mg", "8h", 0.098, 0.5649, 0], ["Zn", "8h", 0.0484, 0.2781, 0]], "relaxed_in": "r²SCAN", "starting_structure": "a calculated one from the Alexandria database"}, "values": {"mean_charges_e": {"Ba": 0.89, "Mg": 0.81, "Zn": -1.92}, "charges_of_unlike_sites_e": {"Ba1": 0.49, "Ba2": 0.99}, "mean_basin_volumes_Å3": {"Ba": 36.1, "Mg": 16.0, "Zn": 44.5}}, "ground_state": {"method": "r²SCAN", "program": "our DFT code", "energy_above_hull_meV_per_atom": 30, "magnetic_order": "none"}, "run_times": {"this_property": ["Our DFT code, r²SCAN single point with Bader charges (13 atoms, 320 k-points): 16 s on 16 vCPUs (AMD EPYC)."]}}